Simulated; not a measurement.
{"formula": "Sr2AlSbO6", "space_group": "Fm-3m", "property": "refractive index and optical absorption", "method": {"name": "r²SCAN by independent particles, moved to HSE06's gap, without excitons, local fields, phonons or spin–orbit coupling", "program": "dft", "known_error": "In our tests on 54 crystals with direct gaps over 1.2 eV, it missed the refractive index measured below the gap by 3% on average, while Abbe numbers were about a quarter too high, and absorption near the edge was often only half the measured."}, "notes": ["If p, d or f levels of Sb form a band edge, spin–orbit coupling mixes them, which can brighten a weak or forbidden transition, though not one that parity forbids.", "The remaining notes are on the crystal's structure and ground state.", "The gap in r²SCAN is typically 20 to 30% too narrow, by our tests."], "values": {"refractive_index_at_long_wavelengths": 1.86, "electronic_permittivity": 3.48, "refractive_index_at_589_nm": 1.89, "abbe_number": 52, "onset_of_direct_absorption_at_1_per_μm_eV": 4.95, "onset_above_band_gap_eV": 0.82, "onset_of_direct_absorption_at_10_per_μm_eV": 6.06, "direct_absorption_at_589_nm_per_μm": 0, "efficiency_of_an_ideal_solar_cell_0.5_μm_thick_by_direct_absorption_percent": 0.0}, "structure": {"cell": {"a": 7.771}, "sites": [["Sr", "8c", 0.25, 0.25, 0.25], ["Al", "4a", 0, 0, 0], ["Sb", "4b", 0.5, 0.5, 0.5], ["O", "24e", 0.2464, 0, 0]], "relaxed_in": "r²SCAN", "starting_structure": "a calculated one from the Open Quantum Materials Database"}, "ground_state": {"method": "r²SCAN", "program": "dft", "energy_above_hull_meV_per_atom": 0, "magnetic_order": "none"}, "notes_on_the_results": {"notes": ["Every transition is moved up by 0.99 eV, which makes the least direct gap 4.13 eV, as in HSE06. That is also its band gap.", "The transition across r²SCAN's least direct gap, at Γ, is forbidden or nearly so: its Kane energy 2|p|²/m is under 0.01 eV. The first transition at that point whose mean Kane energy is 1 eV or more lies 0.80 eV higher.", "Direct absorption that is under 1 per μm, but can still matter in a thick piece, begins at the least direct gap of 4.13 eV.", "Up to 11 eV, the mean ε₂, smoothed, has peaks of 1.1 at 7.1 eV and 5.0 at 9.8 eV.", "The onsets share the error of HSE06's gap. In our tests on crystals other than halides to which it gave 4 to 6 eV, HSE06 missed 14 measured band gaps by 0.4 eV on average, nearly always too narrow, and 28 edges of absorption by as much, either way."]}, "run_times": {"this_property": ["HSE06 single point (10 atoms, 4×4×4 k-mesh): 5 s on 16 vCPUs (AMD EPYC).", "r²SCAN single point with independent-particle optics, 2 runs (10 atoms, 5×5×5 k-mesh): 3 s (1 k-point for the optics, 26 empty bands) and 15 s (38 empty bands) on 4 vCPUs (AMD EPYC).", "Together these used 2.5 vCPU-minutes."]}}